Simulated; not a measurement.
{"formula": "In3Bi", "space_group": "P4/mmm", "property": "relaxed structure and formation energy", "method": {"name": "r²SCAN+rVV10", "program": "dft"}, "notes": ["A learned potential took the relaxation's first steps, and DFT finished it. No distortion of lower symmetry was looked for, except any that an order of spins or orbitals brings, so the crystal may be unstable against one.", "The values with spin–orbit coupling rest on a further run, with no atom moved. All the others leave it out.", "The hull is built from a list of measured and predicted phases of these elements, in the same method. Most of those were relaxed by a learned potential and then loosely by DFT, which in a few left the potential's cell as it was.", "Without spin–orbit coupling, which lowers free atoms of Tl, Pb, Bi and Po, the cohesive energy is too high.", "The states at the Fermi level are averaged over about 0.1 eV.", "A label such as In1 counts that element's sites, in the structure's order.", "The formation energy is relative to fcc In and rhombohedral Bi."], "caution": "Some of these results are doubtful; see the notes after them.", "structure": {"cell": {"a": 4.812, "c": 4.78}, "sites": [["In", "1a", 0, 0, 0], ["In", "2e", 0, 0.5, 0.5], ["Bi", "1c", 0.5, 0.5, 0]], "relaxed_in": "r²SCAN+rVV10", "before_relaxation": {"source": "a calculated one from the Alexandria database", "space_group": "P4/mmm", "cell": {"a": 4.841, "c": 4.95}, "sites": [["In", "1a", 0, 0, 0], ["In", "2e", 0, 0.5, 0.5], ["Bi", "1c", 0.5, 0.5, 0]]}}, "values": {"formation_energy_eV_per_atom": 0.04, "energy_above_hull_meV_per_atom": 60, "cohesive_energy_eV_per_atom": 2.58, "band_gap_eV": 0.0, "states_at_fermi_level_per_eV_per_atom": 0.51, "unenhanced_sommerfeld_coefficient_mJ_per_K2_per_mol_of_atoms": 1.21, "density_g_per_cm3": 8.3, "volume_Å3_per_atom": 27.66, "magnetic_order": "none", "formation_energy_with_spin_orbit_eV_per_atom": 0.036, "band_gap_with_spin_orbit_eV": 0.0, "states_at_fermi_level_with_spin_orbit_per_eV_per_atom": 0.53, "dimensions_of_bonding": 3, "is_polar": false, "nearest_neighbours_Å": {"In–Bi": 3.39, "In–In": 3.39}, "neighbours": {"In1": "8 In at 3.39 Å and 4 Bi at 3.40 Å [cuboctahedron]", "In2": "8 In (4 at 3.39 and 4 at 3.40 Å) and 4 Bi at 3.39 Å [cuboctahedron]", "Bi": "12 In (8 at 3.39 and 4 at 3.40 Å) [cuboctahedron]"}, "lowest_mixture_of_other_formulas": [{"formula": "InBi", "space_group": "F-43m", "share_of_atoms": 0.5, "formation_energy_eV_per_atom": -0.04, "structure_is_from": "the Materials Project"}, {"formula": "In", "share_of_atoms": 0.5}], "energy_above_that_mixture_meV_per_atom": 60}, "notes_on_the_results": {"notes": ["In a separate calculation of its elastic constants at 0 K, a strain lowered the structure's energy, so it came out mechanically unstable. These values are for it undistorted.", "The crystal's structure is within 0.1 Å of space group Pm-3m.", "Another structure of this formula, one built by analogy with a form of Tl₃Bi, in space group P6_3/mmc, lies 9 meV per atom below the crystal. That structure has a formation energy of 0.031 eV per atom and 27.7 Å³ per atom, and is listed with 8 atoms in its primitive cell. On its own mesh of k-points, that structure's gap is zero in r²SCAN+rVV10.", "The InBi in the mixture lies 13 meV per atom below a measured form, which is in space group P4/nmm (COD 9008957).", "No lower state came from starting with parallel or opposed spins."], "on_the_method": {"known_error": "On compounds with a large volume per atom in our tests, it missed measured formation enthalpies by 0.06 eV per atom and volumes by 1.7% on average. Its competing phases and elements may have used any of our builds. Put on one zero, their energies agreed within 0.13 meV per atom in nine of ten, but about one magnetic run in fifty ended in another state."}}, "run_times": {"relaxation_and_ground_state": ["The learned potential PET-MAD, first guess at the structure, which DFT may not use (4 atoms): 13 s on 4 vCPUs (AMD EPYC).", "r²SCAN+rVV10 single point, 7 runs: from 6 s (4 atoms, 288 k-points, light settings) to 13 s (8 atoms, 144 k-points, spin-polarised, light settings) on 4 vCPUs (AMD EPYC), summing to 67 s.", "r²SCAN+rVV10 relaxation (4 atoms, 320 k-points, 7 steps): 20 s on 4 vCPUs (AMD EPYC).", "r²SCAN+rVV10 relaxation (4 atoms, 1,936 k-points, 5 steps): 11 s on 16 vCPUs (AMD EPYC).", "r²SCAN+rVV10 single point with band energies (4 atoms, 392 k-points, bands at 193 k-points): 10 s on 4 vCPUs (AMD EPYC).", "r²SCAN+rVV10 single point with density of states (4 atoms, 1,372 k-points): 15 s on 4 vCPUs (AMD EPYC).", "r²SCAN+rVV10+SOC single point with density of states (4 atoms, 1,372 k-points): 13 s on 16 vCPUs (AMD EPYC).", "Together these used 15 vCPU-minutes."]}}